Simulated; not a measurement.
{"formula": "RbBeInBr4", "space_group": "P2_1/m", "property": "refractive index and optical absorption", "method": {"name": "r²SCAN+rVV10 by independent particles, moved to HSE06's gap, without excitons, local fields, phonons or spin–orbit coupling", "program": "dft", "known_error": "In our tests on 54 crystals with direct gaps over 1.2 eV, it missed the refractive index measured below the gap by 3% on average, while Abbe numbers were about a quarter too high, and absorption near the edge was often only half the measured."}, "notes": ["The onsets rest on HSE06's gap, which is too narrow in such halides, and leave out excitons, which lower a real edge and so take back part of that error. In our tests on five, that gap lay from 1.5 eV under the measured edge of absorption to 0.3 above it.", "Coordinates of k are in the reciprocal axes of the conventional cell.", "The remaining notes are on the crystal's structure and ground state.", "The gap of a halide in r²SCAN+rVV10 is typically 25 to 35% too narrow, by our tests."], "values": {"refractive_index_at_long_wavelengths": 1.91, "electronic_permittivity": 3.66, "refractive_index_at_589_nm": 1.97, "refractive_index_at_589_nm_by_polarisation": {"perpendicular to the bc plane": 1.95, "along b": 1.98, "along c": 1.99}, "birefringence_at_long_wavelengths": 0.025, "birefringence_at_589_nm": 0.03, "abbe_number": 21, "onset_of_direct_absorption_at_1_per_μm_eV": 4.61, "onset_above_band_gap_eV": 0.33, "onset_of_direct_absorption_at_10_per_μm_eV": 4.67, "direct_absorption_at_589_nm_per_μm": 0, "efficiency_of_an_ideal_solar_cell_0.5_μm_thick_by_direct_absorption_percent": 0.0}, "structure": {"cell": {"a": 6.873, "b": 7.102, "c": 9.366, "beta": 108.47}, "sites": [["Rb", "2e", 0.2083, 0.25, 0.0298], ["Be", "2e", 0.8228, 0.25, 0.2309], ["In", "2e", 0.2963, 0.25, 0.5788], ["Br", "2e", 0.5989, 0.25, 0.3511], ["Br", "2e", 0.6804, 0.25, 0.9841], ["Br", "4f", 0.0262, 0.0046, 0.2962]], "relaxed_in": "r²SCAN+rVV10", "starting_structure": "a calculated one from the Alexandria database"}, "ground_state": {"method": "r²SCAN+rVV10", "program": "dft", "energy_above_hull_meV_per_atom": 6, "magnetic_order": "none"}, "notes_on_the_results": {"notes": ["Every transition is moved up by 0.49 eV, which makes the least direct gap 4.61 eV, as in HSE06. The band gap in HSE06 is 4.28 eV, and without phonons nothing is absorbed between the two.", "The transition across r²SCAN+rVV10's least direct gap, at a point near k = (0, 0.41, 0.5), is allowed: its Kane energy 2|p|²/m is 2.43 eV, as a mean over polarisations. That is summed over the 2 transitions within about 0.03 eV of the lowest.", "Some polarisation reaches 1 per μm at 4.61 eV, and at 4.70 eV all of them do, a spread of 0.09 eV. The first polarisation lies nearly perpendicular to the ab plane and the last nearly perpendicular to the bc plane, 87° apart.", "Up to 12 eV, the mean ε₂, smoothed by 0.1 eV, has peaks of 5.2 at 5.3 eV, 4.6 at 5.9 eV and 4.6 at 9.1 eV."]}, "run_times": {"this_property": ["HSE06 single point with band energies (14 atoms, 18 k-points, bands at 8 k-points): 11 s on 16 vCPUs (Intel Xeon).", "r²SCAN+rVV10 single point with independent-particle optics (14 atoms, 40 k-points, 128 bands, k·p interpolation between the k-points): 49 s on 4 vCPUs (Intel Xeon).", "r²SCAN+rVV10 single point with independent-particle optics (14 atoms, 40 k-points, 1 k-point for the optics, 37 empty bands): 27 s on 4 vCPUs (Intel Xeon).", "Together these used 8.0 vCPU-minutes."]}}